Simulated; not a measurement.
{"formula": "MgSiAsP", "space_group": "Cc", "property": "band gap's change with temperature", "method": {"name": "the non-adiabatic theory of Allen, Heine and Cardona, with r²SCAN's electrons and harmonic phonons from displaced atoms in a supercell, and a learned potential's thermal expansion", "program": "VASP 6.6.1, with our DFT code for the Born charges, the electronic permittivity and the expansion's effect on the gap; UPET 0.3.1 for the learned potentials; phonopy 4.13.0 to test the phonons; and our own scripts for the force constants, the longest polar waves, Fröhlich's estimate and the expansion", "known_error": "In our tests on tetrahedral group IV, III–V and II–VI semiconductors, 12 slopes near 300 K were typically 12% off measurement, mostly too gentle, and 15 zero-point shifts 40% off (most against the values in Miglio et al., arXiv:2011.12765), mostly too large in size, but other crystals may err far more: in LiH the method missed nearly all of the gap's measured fall from 0 to 300 K."}, "notes": ["Each shift, and each change of the cell, is from the static crystal, whose atoms are at rest. A band edge's shift is positive upward in energy. The edges' wave vectors are the ground state's, and a real or warm crystal may order its valleys otherwise. Excitons, spin–orbit coupling and the phonons' anharmonicity are left out.", "The thermal expansion is by the quasi-harmonic approximation to first order, in the learned potential PET-OMAD, on a structure that the potential relaxed and DFT didn't. Its strains are put on the cell that is given, and DFT gives their effect on the gap.", "Such potentials' expansions are typically 10 to 20% off measurement, and sometimes far more, and they often err on which axis expands more.", "The phonons were calculated in one supercell, of 64 atoms and with one wave vector for its electrons, and interpolated to a mesh of 20×20×18, with a correction for longer polar waves.", "The interpolation has the atoms' dipoles but not their quadrupoles, which overstates the piezoelectric coupling to sound, and can steepen the gap's fall by a few hundredths of a meV/K.", "Fröhlich's binding, αħω, is what the field of the polar phonons alone would give a carrier at its band edge, and is only for comparison. Its mass is the square of the mean of √m over directions and over the edge's bands, a polar phonon's energy from the edge.", "The gap at 300 K is the ground state's gap plus the shift, so it has that gap's error.", "The remaining notes are on the crystal's structure and ground state.", "The gap in r²SCAN is typically 20 to 30% too narrow, by our tests."], "values": {"slope_at_300_K_meV_per_K": -0.25, "zero_point_shift_meV": -61, "shift_at_300_K_meV": -102, "change_from_0_to_300_K_meV": -41, "band_gap_at_300_K_in_r²SCAN_eV": 1.43, "by_vibrations_at_a_fixed_lattice": {"slope_at_300_K_meV_per_K": -0.3, "zero_point_shift_meV": -73, "shift_at_300_K_meV": -131}, "by_thermal_expansion": {"slope_at_300_K_meV_per_K": 0.05, "zero_point_shift_meV": 12, "shift_at_300_K_meV": 29}, "valence_edge_at_a_fixed_lattice": {"at": "Γ", "slope_at_300_K_meV_per_K": 0.19, "zero_point_shift_meV": 41, "shift_at_300_K_meV": 78}, "conduction_edge_at_a_fixed_lattice": {"at": "Γ", "slope_at_300_K_meV_per_K": -0.11, "zero_point_shift_meV": -32, "shift_at_300_K_meV": -52}, "frohlich_coupling": {"hole": 0.28, "electron": 0.26}, "frohlich_binding_meV": {"hole": 14, "electron": 13}, "frohlich_mass_m_e": {"hole": 0.39, "electron": 0.35}, "mean_electronic_permittivity": 8.2, "mean_static_permittivity": 10.5, "mean_polar_phonon_meV": 49, "mean_phonon_meV": 32, "rms_displacement_along_one_axis_pm": {"Mg": {"0 K": 6.0, "300 K": 11.1}, "Si": {"0 K": 4.9, "300 K": 8.6}, "P": {"0 K": 5.0, "300 K": 9.0}, "As": {"0 K": 4.3, "300 K": 9.2}}, "volume_change_in_a_learned_potential_percent": {"0 K": 0.52, "300 K": 0.5}, "axes_change_at_300_K_in_a_learned_potential_percent": {"a": -0.37, "b": 0.39, "c": -0.17}}, "structure": {"cell": {"a": 8.232, "b": 8.232, "c": 6.594, "beta": 127.78}, "sites": [["Mg", "4a", 0, 0.1317, 0], ["Si", "4a", 0.0118, 0.3802, 0.4996], ["As", "4a", 0.1519, 0.1429, 0.7494], ["P", "4a", 0.1127, 0.3969, 0.2502]], "relaxed_in": "r²SCAN", "starting_structure": "a calculated one from the Open Quantum Materials Database"}, "ground_state": {"method": "r²SCAN", "program": "our DFT code", "energy_above_hull_meV_per_atom": 2, "band_gap_eV": 1.53, "magnetic_order": "none"}, "notes_on_the_results": {"notes": ["A second learned potential, PET-MAD, gives its own expansion, likewise of a structure that it relaxed, which moves the gap by +8 meV at 0 K and +8 meV at 300 K, with a slope of +0.007 meV/K.", "Halving that mesh moves the shifts at 0 and 300 K by 3 and 1 meV, and the slope by 0.01 meV/K.", "In VASP's runs for the vibrations, the gap between the wave vectors of the ground state's edges is 1.53 eV before any shift."]}, "run_times": {"this_property": ["Our DFT code, r²SCAN single point, 8 runs (8 atoms): from 10 s (80 k-points) to 20 s (245 k-points) on 4 vCPUs (AMD EPYC), summing to 2.4 min.", "Our DFT code, r²SCAN DFPT permittivity and Born charges with their ground state (8 atoms, 80 k-points, further k-points of its own for the field's response): 27 s on 16 vCPUs (AMD EPYC).", "The learned potential PET-OMAD, relaxation, and quasi-harmonic phonons in supercells (8-atom unit cell): 2.2 min on 4 vCPUs (AMD EPYC).", "Our DFT code, r²SCAN single point with band energies, 7 runs (8 atoms, 60 k-points, bands at 73 k-points): 16 to 18 s each on 4 vCPUs (AMD EPYC), summing to 2.0 min.", "The learned potential PET-MAD, relaxation, and quasi-harmonic phonons in supercells (8-atom unit cell): 3.1 min on 4 vCPUs (AMD EPYC)."]}}